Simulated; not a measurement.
{"formula": "Mn4SnH2Si4B2O18", "space_group": "P-1", "property": "electric field gradients and quadrupole couplings", "method": {"name": "r²SCAN+U (U = 1.7 eV on Mn)", "program": "dft", "known_error": "In our tests on 74 crystals, none a known magnet or with a U, 83 quadrupole couplings lay typically 10% from the measured ones, but small ones can be far off, and in four salts with nearly degenerate d orbitals Fe's Mössbauer splittings were mostly 1.6 to 3 times too large."}, "notes": ["The gradients are for atoms at rest. Vzz is the tensor's principal value of largest size. A coupling is the size of eQVzz/h, for the isotope's tabulated quadrupole moment Q (Stone, IAEA, INDC(NDS)-0833, 2021). A site's number counts its element's sites in the structure's order.", "Spin–orbit coupling is left out, which can move the gradients at and beside Sn. In our tests it moved some heavy elements' by next to nothing, and Bi's in Bi₂Se₃ by over half.", "The gradients are those of the magnetic state, whose order, uneven filling of the orbitals or slight distortion can give a site a gradient or an asymmetry that the structure's symmetry forbids. Where it makes a site's atoms differ, the largest is given. An NQR line leaves out the hyperfine field of that order, which would split it.", "Our tests had no ²H. Where water or a CH₃, NH₃ or NH₄ group turns, a measured coupling is an average, and can be far smaller.", "The remaining notes are on the crystal's structure and ground state.", "In our tests on oxides of divalent Mn or Ni, the gap in r²SCAN with a U was mostly too narrow, by up to 1.8 eV.", "r²SCAN+U can choose the wrong magnetic order, or give one to a crystal that really has none."], "caution": "Some of these results are doubtful; see the notes after them.", "structure": {"cell": {"a": 6.99, "b": 7.37, "c": 7.678, "alpha": 78.27, "beta": 62.97, "gamma": 76.93}, "sites": [["Mn", "2i", 0.0415, 0.2878, 0.2638], ["Mn", "2i", 0.4547, 0.7234, 0.7357], ["Sn", "1a", 0, 0, 0], ["H", "2i", 0.3291, 0.9516, 0.3412], ["Si", "2i", 0.246, 0.6743, 0.2226], ["Si", "2i", 0.3168, 0.3269, 0.7572], ["B", "2i", 0.1795, 0.1239, 0.5686], ["O", "2i", 0.0239, 0.7472, 0.4101], ["O", "2i", 0.1464, 0.9571, 0.709], ["O", "2i", 0.1574, 0.2204, 0.963], ["O", "2i", 0.2495, 0.55, 0.734], ["O", "2i", 0.2507, 0.8052, 0.0223], ["O", "2i", 0.2824, 0.4552, 0.2065], ["O", "2i", 0.2815, 0.0839, 0.3606], ["O", "2i", 0.3332, 0.2291, 0.5765], ["O", "2i", 0.4354, 0.7254, 0.2639]], "relaxed_in": "r²SCAN+U (U = 1.7 eV on Mn)", "starting_structure": "a measured one from the Crystallography Open Database"}, "values": {"sites": {"Mn1": {"Vzz_1e21_V_per_m2": -3.78, "asymmetry": 0.2, "isotope": "55Mn", "quadrupole_coupling_size_MHz": 30.2, "highest_NQR_line_MHz": 8.99}, "Mn2": {"Vzz_1e21_V_per_m2": 4.09, "asymmetry": 0.51, "isotope": "55Mn", "quadrupole_coupling_size_MHz": 32.6, "highest_NQR_line_MHz": 9.34}, "Sn": {"Vzz_1e21_V_per_m2": -3.93, "asymmetry": 0.9}, "H": {"Vzz_1e21_V_per_m2": 3.57, "asymmetry": 0.05, "isotope": "2H", "quadrupole_coupling_size_MHz": 0.246, "highest_NQR_line_MHz": 0.188}, "Si1": {"Vzz_1e21_V_per_m2": -2.84, "asymmetry": 0.28}, "Si2": {"Vzz_1e21_V_per_m2": -2.59, "asymmetry": 0.34}, "B": {"Vzz_1e21_V_per_m2": -0.37, "asymmetry": 0.52, "Vzz_axis": "towards a neighbouring O", "isotope": "11B", "quadrupole_coupling_size_MHz": 0.367, "highest_NQR_line_MHz": 0.191}, "O1": {"Vzz_1e21_V_per_m2": 8.58, "asymmetry": 0.85, "isotope": "17O", "quadrupole_coupling_size_MHz": 5.31, "highest_NQR_line_MHz": 1.44}, "O2": {"Vzz_1e21_V_per_m2": -6.78, "asymmetry": 0.91, "isotope": "17O", "quadrupole_coupling_size_MHz": 4.2, "highest_NQR_line_MHz": 1.13}, "O3": {"Vzz_1e21_V_per_m2": -7.12, "asymmetry": 0.83, "isotope": "17O", "quadrupole_coupling_size_MHz": 4.41, "highest_NQR_line_MHz": 1.2}, "O4": {"Vzz_1e21_V_per_m2": -5.06, "asymmetry": 0.71, "isotope": "17O", "quadrupole_coupling_size_MHz": 3.13, "highest_NQR_line_MHz": 0.869}, "O5": {"Vzz_1e21_V_per_m2": -7.22, "asymmetry": 0.74, "isotope": "17O", "quadrupole_coupling_size_MHz": 4.47, "highest_NQR_line_MHz": 1.23}, "O6": {"Vzz_1e21_V_per_m2": -4.82, "asymmetry": 0.7, "isotope": "17O", "quadrupole_coupling_size_MHz": 2.99, "highest_NQR_line_MHz": 0.83}, "O7": {"Vzz_1e21_V_per_m2": 10.4, "asymmetry": 0.71, "isotope": "17O", "quadrupole_coupling_size_MHz": 6.42, "highest_NQR_line_MHz": 1.78}, "O8": {"Vzz_1e21_V_per_m2": 7.9, "asymmetry": 0.99, "isotope": "17O", "quadrupole_coupling_size_MHz": 4.89, "highest_NQR_line_MHz": 1.3}, "O9": {"Vzz_1e21_V_per_m2": 8.06, "asymmetry": 0.43, "isotope": "17O", "quadrupole_coupling_size_MHz": 4.99, "highest_NQR_line_MHz": 1.45}}}, "ground_state": {"method": "r²SCAN+U", "program": "dft", "energy_above_hull_meV_per_atom": 0, "magnetic_order": "ferrimagnetic"}, "notes_on_the_results": {"notes": ["By Löwdin's projections, B's p orbital along the axis of Vzz holds 0.60 electrons, and the two across it 0.59 each on average. These counts move charge from anions to cations, so they compare only between sites with like neighbours, and to about 0.03 electron. In our tests an imbalance of under 0.2 electron followed the gradient poorly.", "Where the asymmetry is near 1, Vzz's sign and axis say little.", "The remaining notes are on the crystal's structure and ground state.", "Its opposed Mn moments are equal, as in an antiferromagnet, and it counts as ferrimagnetic only because no symmetry relates their sites."]}, "run_times": {"this_property": ["r²SCAN+U single point with electric field gradients (31 atoms, 120 k-points, spin-polarised): 45 s on 16 vCPUs (AMD EPYC).", "r²SCAN+U single point (31 atoms, 120 k-points, spin-polarised): 74 s on 16 vCPUs (AMD EPYC).", "Together these used 32 vCPU-minutes."]}}